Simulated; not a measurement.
{"formula": "Hf2TaGe6", "space_group": "C222", "property": "Bader charges", "method": {"name": "r²SCAN, with Bader's analysis of the density", "program": "our DFT code", "known_error": "In our tests on over 100 crystals, our DFT code's and VASP's mean charges of an element differed by 0.01 e in the median, and by about 0.3 e at most, in perchlorates, where our DFT code's match a calculation with all the electrons."}, "notes": ["A Bader charge is not an oxidation state: in a salt it's usually smaller, and in an alloy it also counts how the atoms share the space.", "Our own script averages the atoms' charges, and gives any maximum of the density on a bond between two like atoms of a non-metal or metalloid to those atoms.", "Electrons between the atoms, as in an electride, count as an atom's unless the density has a maximum there.", "The values leave out spin–orbit coupling."], "values": {"mean_charges_e": {"Hf": 1.43, "Ta": 0.98, "Ge": -0.64}, "mean_basin_volumes_Å3": {"Hf": 14.0, "Ta": 15.8, "Ge": 18.2}}, "structure": {"cell": {"a": 5.039, "b": 8.766, "c": 6.92}, "sites": [["Hf", "4k", 0.25, 0.25, 0.6662], ["Ta", "2a", 0, 0, 0], ["Ge", "4g", 0, 0.334, 0], ["Ge", "8l", 0.244, 0.4193, 0.3295]], "relaxed_in": "r²SCAN", "starting_structure": "a calculated one from the Alexandria database"}, "ground_state": {"method": "r²SCAN", "program": "our DFT code", "energy_above_hull_meV_per_atom": 56, "magnetic_order": "none"}, "run_times": {"this_property": ["Our DFT code, r²SCAN single point with Bader charges (9 atoms, 600 k-points): 54 s on 4 vCPUs (AMD EPYC)."]}}